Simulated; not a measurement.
{"formula": "BaSn2", "space_group": "P-3m1", "property": "electron–phonon coupling and superconductivity", "method": {"name": "An attempt at harmonic phonons and their coupling to the electrons by linear response in PBEsol, with spin–orbit coupling, and then at the isotropic Eliashberg equations, with an assumed μ* of 0.13, the conventional value (arXiv:cond-mat/9604124), which we take at the phonons' root mean square energy", "program": "dft"}, "notes": ["The DFT code relaxed the crystal again in PBEsol, where its volume is 4.4% smaller and its cell's proportions change by 3%. Linear response gave its harmonic phonons and their coupling to the electrons, with spin–orbit coupling, on a mesh that stands for a supercell 14 Å wide. The electrons' smearing of 0.4 eV, with which the phonons were calculated, can hide a weak charge-density wave. For the sums over the Fermi surface, the phonons and their coupling were interpolated onto a much denser mesh.", "The second relaxation has no spin–orbit coupling.", "It's in PBEsol since the DFT code's linear response in r²SCAN doesn't take spin–orbit coupling."], "caution": "Some of these results are doubtful; see the notes after them.", "values": {"electron_phonon_coupling_lambda": null, "superconducting_temperature_K": null}, "structure": {"cell": {"a": 4.705, "c": 5.623}, "sites": [["Ba", "1a", 0, 0, 0], ["Sn", "2d", "1/3", "2/3", 0.3972]], "relaxed_in": "r²SCAN", "starting_structure": "a measured one from the Crystallography Open Database"}, "ground_state": {"method": "r²SCAN", "program": "dft", "energy_above_hull_meV_per_atom": 0, "magnetic_order": "none"}, "notes_on_the_results": {"notes": ["No value is given. It is a semimetal or a poor metal, with a plasma energy of 1.0 eV in PBEsol, whose few carriers depend too much on the functional and the mesh.", "The run's numbers follow all the same. They may be far off.", "Coupling: λ = 0.07, with 0.08 states per eV per atom at PBEsol's Fermi level. The phonons that couple have a logarithmic mean of 8.5 meV and a root mean square of 11.6 meV, so λ⟨ω²⟩ = 9 meV². That product goes inversely as the mass of the atoms that move, so it weighs light atoms most, and compares the strength of scattering only between crystals of like masses. The highest phonon is 19.9 meV.", "Phonons under 9.8 meV give half of λ. By wavevector, the 10% of the zone that couples most strongly gives half. The three lowest of the 9 branches give 44%. By the atoms that move, Ba gives 0.02 and Sn gives 0.04.", "Transition: the isotropic Eliashberg equations give none down to 0.1 K with an assumed repulsion of μ* = 0.13, or even 0.10.", "The coupling makes the electrons 1 + λ = 1.07 times as heavy, and with that their heat capacity over the temperature is γ = 0.60 mJ/(mol K²) per formula unit. The bands alone give a plasma energy of E = 1.0 eV and a Fermi speed of v = 0.41 × 10⁶ m/s, in the mean over directions. With no isotropic transition, no gap, penetration depth or coherence length is given.", "With an eighth of the points on the mesh for the Fermi surface, λ comes out 19% higher. The density of states on the mesh for the Fermi surface is 17% below the converged one, so λ is probably about as much too low. The figure that is given for the states at the Fermi level is the converged one, and not the mesh's. The phonons' own mesh wasn't refined. At q = (0.5, 0, 0) and q = (0.5, 0, 0.5) in the reciprocal axes of the cell that is given, where a distortion would double the primitive cell, the phonons are merely interpolated, so an instability there could be missed.", "The remaining notes are on the crystal's structure and ground state.", "The ground state's bands, in r²SCAN, touch or overlap only slightly, and that functional can close a real gap."], "on_the_method": {"known_error": "In our tests on 11 heavy superconductors it gave 0.4 to 3.4 times the measured transition temperatures, and typically 0.8 times. Those runs had passed the checks that this one failed."}}, "run_times": {"this_property": ["PBEsol single point, 2 runs (3 atoms): 5 s (100 k-points) and 6 s (448 k-points) on 4 vCPUs (AMD EPYC).", "PBEsol relaxation (3 atoms, 180 k-points, 7 steps): 9 s on 4 vCPUs (AMD EPYC).", "PBEsol relaxation (3 atoms, 2,304 k-points, 5 steps): 13 s on 16 vCPUs (AMD EPYC).", "PBEsol+SOC DFPT electron–phonon coupling with its ground state, Boltzmann resistivity and Eliashberg equations (3 atoms, 486 k-points, 18-point q-mesh, 9,216-point fine k- and q-mesh): 21 min on 60 vCPUs (AMD EPYC).", "Together these used 21 vCPU-hours."]}}